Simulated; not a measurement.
{"formula": "Zr4Ir2N", "space_group": "Fd-3m", "property": "shifts of the vibrations at Γ with pressure", "method": {"name": "harmonic modes at Γ, from force constants by perturbation theory in r²SCAN, in cells with 2% less and more volume, with the shape and atoms relaxed", "program": "The DFT code, with our own scripts for the modes and their slopes", "known_error": "In our only test on a metal, Sb, the slope was nearly twice the measured one, while in 14 insulators without moments, half of 62 measured slopes, all under 10 cm⁻¹ per GPa, were met within 0.4."}, "notes": ["A Grüneisen parameter is −d ln ν/d ln V, and a slope is that times the frequency over the bulk modulus, both at zero pressure and 0 K.", "A line whose frequency is imaginary or zero is given no shift.", "Under 50 cm⁻¹ neither a Grüneisen parameter nor a slope counts as a value, since a small error in the forces can change them much.", "In our tests, two codes' Grüneisen parameters differed by up to 0.15 for lines above 170 cm⁻¹, and mostly by up to 0.4 for those from 90 to 150, and none under 90 was compared. For a line near 90 cm⁻¹ that pressure softens fast, they were −5.9 and −4.4.", "A negative frequency is an imaginary one.", "The k-points can move a metal's low modes far: in our tests a denser mesh raised one by half in one metal, and made a large imaginary one real in another.", "The values leave out spin–orbit coupling."], "caution": "Some of these results are doubtful; see the notes after them.", "values": {"highest_mode_slope_cm-1_per_GPa": null, "highest_mode_gruneisen_parameter": null, "least_gruneisen_parameter_of_modes_from_50_cm-1": null, "modes": [{"frequency_cm-1": -56, "symmetry": "T1u", "allowed_in": "infrared", "gruneisen_parameter": null, "slope_cm-1_per_GPa": null, "kinetic_energy_and_motion": "Ir 76%, Zr 24%"}, {"frequency_cm-1": -54, "symmetry": "A2u", "allowed_in": "neither Raman nor infrared", "gruneisen_parameter": null, "slope_cm-1_per_GPa": null, "kinetic_energy_and_motion": "Ir 85%, Zr 15%"}, {"frequency_cm-1": 43, "symmetry": "Eu", "allowed_in": "neither Raman nor infrared", "gruneisen_parameter": null, "slope_cm-1_per_GPa": null, "kinetic_energy_and_motion": "Zr 57%, Ir 43%"}, {"frequency_cm-1": 83, "symmetry": "T2u", "allowed_in": "neither Raman nor infrared", "gruneisen_parameter": null, "slope_cm-1_per_GPa": null, "kinetic_energy_and_motion": "Ir 91%"}, {"frequency_cm-1": 84, "symmetry": "T1g", "allowed_in": "neither Raman nor infrared", "gruneisen_parameter": null, "slope_cm-1_per_GPa": null, "kinetic_energy_and_motion": "Ir 89%"}, {"frequency_cm-1": 89, "symmetry": "T2g", "allowed_in": "Raman", "gruneisen_parameter": null, "slope_cm-1_per_GPa": null, "kinetic_energy_and_motion": "Ir 99%"}, {"frequency_cm-1": 91, "symmetry": "Eg", "allowed_in": "Raman", "gruneisen_parameter": null, "slope_cm-1_per_GPa": null, "kinetic_energy_and_motion": "Ir 96%"}, {"frequency_cm-1": 94, "symmetry": "A1g", "allowed_in": "Raman", "gruneisen_parameter": null, "slope_cm-1_per_GPa": null, "kinetic_energy_and_motion": "Ir 99%"}, {"frequency_cm-1": 106, "symmetry": "T1u", "allowed_in": "infrared", "gruneisen_parameter": null, "slope_cm-1_per_GPa": null, "kinetic_energy_and_motion": "Ir 52%, Zr 48%"}, {"frequency_cm-1": 106, "symmetry": "T2g", "allowed_in": "Raman", "gruneisen_parameter": null, "slope_cm-1_per_GPa": null, "kinetic_energy_and_motion": "Ir 94%"}, {"frequency_cm-1": 125, "symmetry": "T1g", "allowed_in": "neither Raman nor infrared", "gruneisen_parameter": null, "slope_cm-1_per_GPa": null, "kinetic_energy_and_motion": "Zr 90%"}, {"frequency_cm-1": 127, "symmetry": "T2u", "allowed_in": "neither Raman nor infrared", "gruneisen_parameter": null, "slope_cm-1_per_GPa": null, "kinetic_energy_and_motion": "Zr 98%"}, {"frequency_cm-1": 129, "symmetry": "Eu", "allowed_in": "neither Raman nor infrared", "gruneisen_parameter": null, "slope_cm-1_per_GPa": null, "kinetic_energy_and_motion": "Ir 52%, Zr 46%"}, {"frequency_cm-1": 139, "symmetry": "T1g", "allowed_in": "neither Raman nor infrared", "gruneisen_parameter": null, "slope_cm-1_per_GPa": null, "kinetic_energy_and_motion": "Zr 99%"}, {"frequency_cm-1": 140, "symmetry": "Eg", "allowed_in": "Raman", "gruneisen_parameter": null, "slope_cm-1_per_GPa": null, "kinetic_energy_and_motion": "Zr 96%"}, {"frequency_cm-1": 154, "symmetry": "T2g", "allowed_in": "Raman", "gruneisen_parameter": null, "slope_cm-1_per_GPa": null, "kinetic_energy_and_motion": "Zr 94%"}, {"frequency_cm-1": 178, "symmetry": "T1u", "allowed_in": "infrared", "gruneisen_parameter": null, "slope_cm-1_per_GPa": null, "kinetic_energy_and_motion": "Zr 93%"}, {"frequency_cm-1": 186, "symmetry": "T1u", "allowed_in": "infrared", "gruneisen_parameter": null, "slope_cm-1_per_GPa": null, "kinetic_energy_and_motion": "Zr 87%"}, {"frequency_cm-1": 194, "symmetry": "T2u", "allowed_in": "neither Raman nor infrared", "gruneisen_parameter": null, "slope_cm-1_per_GPa": null, "kinetic_energy_and_motion": "Zr 92%"}, {"frequency_cm-1": 199, "symmetry": "T1u", "allowed_in": "infrared", "gruneisen_parameter": null, "slope_cm-1_per_GPa": null, "kinetic_energy_and_motion": "Zr 97%"}, {"frequency_cm-1": 204, "symmetry": "A2u", "allowed_in": "neither Raman nor infrared", "gruneisen_parameter": null, "slope_cm-1_per_GPa": null, "kinetic_energy_and_motion": "Zr 90%"}, {"frequency_cm-1": 214, "symmetry": "Eu", "allowed_in": "neither Raman nor infrared", "gruneisen_parameter": null, "slope_cm-1_per_GPa": null, "kinetic_energy_and_motion": "Zr 96%"}, {"frequency_cm-1": 218, "symmetry": "T2u", "allowed_in": "neither Raman nor infrared", "gruneisen_parameter": null, "slope_cm-1_per_GPa": null, "kinetic_energy_and_motion": "Zr 100%"}, {"frequency_cm-1": 228, "symmetry": "T2g", "allowed_in": "Raman", "gruneisen_parameter": null, "slope_cm-1_per_GPa": null, "kinetic_energy_and_motion": "Zr 99%"}, {"frequency_cm-1": 233, "symmetry": "A1g", "allowed_in": "Raman", "gruneisen_parameter": null, "slope_cm-1_per_GPa": null, "kinetic_energy_and_motion": "Zr 99%"}, {"frequency_cm-1": 233, "symmetry": "T1u", "allowed_in": "infrared", "gruneisen_parameter": null, "slope_cm-1_per_GPa": null, "kinetic_energy_and_motion": "Zr 99%"}, {"frequency_cm-1": 235, "symmetry": "A2u", "allowed_in": "neither Raman nor infrared", "gruneisen_parameter": null, "slope_cm-1_per_GPa": null, "kinetic_energy_and_motion": "Zr 95%"}, {"frequency_cm-1": 252, "symmetry": "T2g", "allowed_in": "Raman", "gruneisen_parameter": null, "slope_cm-1_per_GPa": null, "kinetic_energy_and_motion": "Zr 99%"}, {"frequency_cm-1": 411, "symmetry": "T1u", "allowed_in": "infrared", "gruneisen_parameter": null, "slope_cm-1_per_GPa": null, "kinetic_energy_and_motion": "N 97%; stretches Zr–N"}, {"frequency_cm-1": 411, "symmetry": "T2u", "allowed_in": "neither Raman nor infrared", "gruneisen_parameter": null, "slope_cm-1_per_GPa": null, "kinetic_energy_and_motion": "N 98%; stretches Zr–N"}, {"frequency_cm-1": 471, "symmetry": "Eu", "allowed_in": "neither Raman nor infrared", "gruneisen_parameter": null, "slope_cm-1_per_GPa": null, "kinetic_energy_and_motion": "N 99%; stretches Zr–N"}, {"frequency_cm-1": 472, "symmetry": "T1u", "allowed_in": "infrared", "gruneisen_parameter": null, "slope_cm-1_per_GPa": null, "kinetic_energy_and_motion": "N 99%; stretches Zr–N"}, {"frequency_cm-1": 475, "symmetry": "A2u", "allowed_in": "neither Raman nor infrared", "gruneisen_parameter": null, "slope_cm-1_per_GPa": null, "kinetic_energy_and_motion": "N 99%; stretches Zr–N"}], "bulk_modulus_GPa": 195}, "structure": {"origin_choice": 2, "cell": {"a": 12.423}, "sites": [["Zr", "16c", 0, 0, 0], ["Zr", "48f", 0.4414, 0.125, 0.125], ["Ir", "32e", 0.2159, 0.2159, 0.2159], ["N", "16d", 0.5, 0.5, 0.5]], "relaxed_in": "r²SCAN", "starting_structure": "a calculated one from the Materials Project"}, "ground_state": {"method": "r²SCAN", "program": "dft", "energy_above_hull_meV_per_atom": 0, "magnetic_order": "none"}, "notes_on_the_results": {"notes": ["If it's really a metal, free electrons largely hide the infrared lines.", "An imaginary frequency means that in r²SCAN the crystal would distort along that vibration. Moving the atoms along the vibration at 56i cm⁻¹ would lower the space group to I4_1md, R3m or Ima2, or further, depending on how its components are combined.", "No shift counts as a value, since the structure is unstable as calculated.", "Its harmonic spectrum, by frozen waves, has a mode of 58i cm⁻¹ at L, so the crystal may distort at 0 K, and all of this is for the undistorted structure."]}, "run_times": {"this_property": ["r²SCAN relaxation in a fixed cell, 3 runs (28 atoms, 6×6×6 k-mesh): from 19 s (2 steps) to 27 s (4 steps) on 16 vCPUs (AMD EPYC), summing to 69 s.", "r²SCAN DFPT Γ-point phonons with their ground state, 3 runs (28 atoms, 6×6×6 k-mesh): 54 to 84 min each on 16 vCPUs (AMD EPYC), summing to 3.6 h.", "Together these used 58 vCPU-hours."]}}